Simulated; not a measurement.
{"formula": "AcAg5S4", "space_group": "P-1", "property": "Bader charges", "method": {"name": "r²SCAN, with Bader's analysis of the density", "program": "our DFT code", "known_error": "In our tests on over 100 crystals, our DFT code's and VASP's mean charges of an element differed by 0.01 e in the median, and by about 0.3 e at most, in perchlorates, where our DFT code's match a calculation with all the electrons."}, "notes": ["Sites are numbered by element in the order of the structure's list, and are given only where an element's atoms differ by 0.05 e or more.", "A Bader charge is not an oxidation state: in a salt it's usually smaller, and in an alloy it also counts how the atoms share the space.", "Our own script averages the atoms' charges, and gives any maximum of the density on a bond between two like atoms of a non-metal or metalloid to those atoms.", "The values leave out spin–orbit coupling.", "The remaining notes are on the crystal's structure and ground state.", "r²SCAN puts Cu's and Ag's filled d levels too high, so such a compound's gap is typically 0.6 to 1.1 eV too narrow, and can close."], "structure": {"cell": {"a": 4.546, "b": 7.753, "c": 8.073, "alpha": 116.48, "beta": 104.63, "gamma": 93.24}, "sites": [["Ag", "1a", 0, 0, 0], ["Ag", "2i", 0.1906, 0.4437, 0.8706], ["Ag", "2i", 0.3778, 0.0144, 0.7366], ["Ac", "1h", 0.5, 0.5, 0.5], ["S", "2i", 0.138, 0.7391, 0.75], ["S", "2i", 0.384, 0.7079, 0.2677]], "relaxed_in": "r²SCAN", "starting_structure": "a calculated one from the Alexandria database"}, "values": {"mean_charges_e": {"Ag": 0.35, "Ac": 2.09, "S": -0.97}, "charges_of_unlike_sites_e": {"S1": -1.02, "S2": -0.91}, "mean_basin_volumes_Å3": {"Ag": 22.6, "Ac": 24.2, "S": 26.2}}, "ground_state": {"method": "r²SCAN", "program": "our DFT code", "energy_above_hull_meV_per_atom": 66, "magnetic_order": "none"}, "run_times": {"this_property": ["Our DFT code, r²SCAN single point with Bader charges (10 atoms, 200 k-points): 19 s on 16 vCPUs (Intel Xeon)."]}}